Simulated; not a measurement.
{"formula": "C6H2CaO4S", "space_group": "Pbcm", "property": "orbital make-up of the electronic states", "method": {"name": "r²SCAN+rVV10, with Löwdin's projections of the states", "program": "our DFT code", "known_error": "In our tests on 61 crystals, our DFT code and VASP agreed within 0.05 eV on a centre and 1 point on a share nine times in ten, but another choice of orbitals often changes a share by 10 to 60% of itself, and typically moves a centre by 0.1 eV, or by 0.3 for an early metal's d and 0.7 for a metal's p."}, "notes": ["Our DFT code projects the states on free atoms' orbitals, made orthogonal by Löwdin's method, and our own script averages over energy, so counts and shares are approximate.", "A shell's centre is the mean energy of the middle 80% of its filled states, over all its element's atoms, and its marks are the means around their 10% and 90% points. Its count includes its share of the bonds, so a formally empty shell has one too.", "What a shell has below the lowest energy that is counted, as in the 2s bands of N, O and F, is left out, so its count can be short.", "Energies are from the valence-band top, and states are counted down to −12 eV. A shell may have gaps between its marks, so its centre is a mean and needn't be a level. Weight in a distant band can pull a mark far out, and the centre too.", "The shares of the highest filled and the lowest empty state are means over any states that are degenerate with them. Those within 0.3 eV can differ, since a flatter band nearby can outweigh that state.", "The rest of the states lies in shells that aren't named, such as most elements' outer s, or in no orbital, as between the atoms. Most metals' empty p shells aren't projected on, so their neighbours' counts and shares take in part of that weight.", "The empty d shell of Ca is projected on for the shares, and not for the counts.", "The d shell of Ca is wide enough to take in part of the neighbours' states, so its weight in the filled states can be too high.", "The remaining notes are on the crystal's structure and ground state.", "The gap in r²SCAN+rVV10 is typically 20 to 30% too narrow, by our tests."], "structure": {"cell": {"a": 5.333, "b": 6.816, "c": 18.079}, "sites": [["Ca", "4c", 0.1562, 0.25, 0], ["H", "8e", 0.1058, 0.5265, 0.1768], ["C", "8e", 0.0479, 0.5219, 0.7112], ["C", "8e", 0.2679, 0.5951, 0.6822], ["C", "8e", 0.3366, 0.6124, 0.6036], ["O", "8e", 0.1686, 0.5641, 0.5562], ["O", "8e", 0.4482, 0.1712, 0.5877], ["S", "4d", 0.4725, 0.8332, 0.25]], "relaxed_in": "r²SCAN+rVV10", "starting_structure": "a measured one from the Crystallography Open Database"}, "values": {"filled_shells": {"H 1s": {"electrons_per_atom": 0.7, "centre_eV": -5.8, "lower_mark_eV": -9.1, "upper_mark_eV": -3.5}, "C 2p": {"electrons_per_atom": 2.4, "centre_eV": -4.8, "lower_mark_eV": -9.3, "upper_mark_eV": -0.5}, "O 2p": {"electrons_per_atom": 4.8, "centre_eV": -3.18, "lower_mark_eV": -6.9, "upper_mark_eV": -0.9}, "S 3p": {"electrons_per_atom": 3.7, "centre_eV": -3.02, "lower_mark_eV": -7.0, "upper_mark_eV": -0.4}}, "shares_within_0.3_eV_of_the_valence_band_top_percent": {"C 2p": 63, "S 3p": 24, "O 2p": 11, "the rest": 1}, "shares_within_0.3_eV_of_the_conduction_band_bottom_percent": {"C 2p": 59, "O 2p": 20, "S 3p": 15, "Ca 3d": 2, "the rest": 4}, "shares_of_the_highest_filled_state_percent": {"S 3p": 54, "C 2p": 43, "O 2p": 1, "the rest": 1}, "shares_of_the_lowest_empty_state_percent": {"C 2p": 55, "S 3p": 21, "O 2p": 20, "Ca 3d": 1, "the rest": 4}}, "ground_state": {"method": "r²SCAN+rVV10", "program": "our DFT code", "energy_above_hull_meV_per_atom": 182, "magnetic_order": "none"}, "run_times": {"this_property": ["Our DFT code, r²SCAN+rVV10 single point with density of states, 2 runs (56 atoms, 60 k-points, 264-point k-mesh for the density of states): 78 s to 1.9 min each on 16 vCPUs (AMD EPYC).", "Of these, the runs added for the analysis of the shells (methods run: r²SCAN+rVV10) used 30 vCPU-minutes.", "Of these, the runs added for the analysis of the band edges (methods run: r²SCAN+rVV10) used 21 vCPU-minutes.", "A calculation may also rest on runs that weren't added for it."]}}